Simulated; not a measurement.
{"formula": "Y6TeO12", "space_group": "R-3", "property": "electronic permittivity and Born charges", "method": {"name": "HSE06 perturbation theory, with the ions held, on the structure from r²SCAN", "program": "dft", "known_error": "In our tests of HSE06 on 19 crystals without moments, the electronic permittivity was typically 2% from the measured one, and at worst 35% too low."}, "notes": ["The indices and the reflectance, at normal incidence, hold well below the gap and above the vibrations, and the polarisability is by Clausius and Mossotti's relation. A single permittivity is a mean over directions, and the single index and the reflectance follow from the mean electronic permittivity. The principal indices are listed lowest first, and the birefringence is their spread.", "Tensors have x along a and y in the plane of a and b, and a Born tensor is that of the atom at its site's listed position, with a row for each direction of the field. An element's sites are numbered in the structure's order.", "The structure's stability wasn't tested in HSE06.", "The values leave out spin–orbit coupling.", "The remaining notes are on the crystal's structure and ground state.", "The gap in r²SCAN is typically 20 to 30% too narrow, by our tests."], "values": {"electronic_permittivity": 3.67, "refractive_index": 1.92, "principal_refractive_indices": [1.898, 1.925, 1.925], "birefringence": 0.027, "reflectance_below_the_gap": 0.099, "electronic_polarisability_Å3_per_formula_unit": 29.0, "electronic_permittivity_tensor": [[3.7, 0, 0], [0, 3.7, 0], [0, 0, 3.6]], "born_charges_e": [{"site": "Y", "mean": 3.75, "tensor": [[3.99, 0.2, -0.28], [0.15, 3.49, -0.01], [-0.35, 0.19, 3.75]]}, {"site": "Te", "mean": 5.17, "tensor": [[5.47, -0.1, 0], [0.1, 5.47, 0], [0, 0, 4.55]]}, {"site": "O1", "mean": -2.47, "tensor": [[-2.63, -0.24, -0.08], [-0.22, -2.5, 0.14], [-0.09, 0.05, -2.28]]}, {"site": "O2", "mean": -2.14, "tensor": [[-1.89, 0.3, -0.16], [0.3, -2.29, 0.39], [-0.2, 0.47, -2.23]]}]}, "structure": {"cell": {"a": 9.784, "c": 9.334}, "sites": [["Y", "18f", 0.0415, 0.2532, 0.6441], ["Te", "3a", 0, 0, 0], ["O", "18f", 0.0318, 0.2241, 0.4011], ["O", "18f", 0.0408, 0.1849, 0.8888]], "relaxed_in": "r²SCAN", "starting_structure": "a calculated one from the Materials Project"}, "ground_state": {"method": "r²SCAN", "program": "dft", "energy_above_hull_meV_per_atom": 0, "magnetic_order": "none"}, "run_times": {"this_property": ["HSE06 single point (19 atoms, 3×3×3 k-mesh): 30 s on 16 vCPUs (AMD EPYC).", "HSE06 DFPT permittivity and Born charges with their ground state (19 atoms, 3×3×3 k-mesh): 4.3 min on 16 vCPUs (AMD EPYC).", "Together these used 78 vCPU-minutes."]}}